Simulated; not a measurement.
{"formula": "Mo2TeSe3", "space_group": "Pm", "property": "optical response and colour of a metal", "method": {"name": "r²SCAN+rVV10", "program": "dft", "known_error": "In our tests on 21 metals, its reflectance near 633 nm missed the measured one by 4 percentage points in the median, but by 19 to 28 in copper, TiN and AuAl₂, and in an earlier test by 38 in VN."}, "notes": ["The spectrum is that of independent particles, without local fields or spin–orbit coupling. The free electrons' damping isn't calculated, but taken as 0.1 eV. The transitions between bands are smeared by 0.1 eV, and their lifetimes, which would smooth peaks and dips, are left out.", "A reflectance is a flat surface's at normal incidence, and the colour is that of its mirror reflection in daylight. They and ε are means over polarisations. The film is free-standing and has that mean ε, and the sunlight is AM1.5G. The sphere is far smaller than the wavelength, and a value for a range is a mean over photon energy. The dip is the lowest clear local minimum from 390 to 750 nm, and its place is only rough.", "Local fields would change ε most for light polarised perpendicular to its layers."], "caution": "Some of these results are doubtful; see the notes after them.", "structure": {"cell": {"a": 6.098, "b": 3.322, "c": 6.684, "beta": 89.74}, "sites": [["Mo", "1a", 0, 0, 0], ["Mo", "1b", 0.3684, 0.5, 0.0253], ["Te", "1a", 0.6171, 0, 0.768], ["Se", "1a", 0.2681, 0, 0.2884], ["Se", "1b", 0.1038, 0.5, 0.7382], ["Se", "1b", 0.7592, 0.5, 0.2085]], "relaxed_in": "r²SCAN+rVV10", "starting_structure": "a calculated one from the Open Quantum Materials Database"}, "values": {"unscreened_plasma_energy_of_free_electrons_eV": null, "polarisation_of_plasmon_and_onset": "none, as they are those of the mean ε", "lowest_plasmon_eV": null, "interband_onset_eV": null, "reflectance_percent": {"450 nm": 40, "550 nm": 38, "633 nm": 37, "650 nm": 36}, "permittivity_at_633_nm": {"ε1": 12, "ε2": 7.7}, "dip_in_reflectance": {"wavelength_nm": 700, "reflectance_percent": 35}, "interband_ε2": {"0.5 eV": 14, "0.75 eV": 16, "1 eV": 14, "1.25 eV": 11, "1.5 eV": 11, "2 eV": 7.6, "3 eV": 12, "5 eV": 11}, "colour_CIELAB": {"L*": 68, "a*": -1, "b*": -3, "C*": 3}, "sunlight_absorbed_by_an_opaque_piece_percent": 60, "daylight_through_a_10_nm_film_percent": 38, "width_of_hyperbolic_range_eV": 0.0, "absorption_of_a_small_sphere_in_water_um2_per_um3": {"400 to 700 nm": 6.8, "700 to 1350 nm": 3.9}, "mean_interband_ε2_from_800_to_2500_nm": 13}, "ground_state": {"method": "r²SCAN+rVV10", "program": "dft", "energy_above_hull_meV_per_atom": 73, "magnetic_order": "none"}, "notes_on_the_results": {"notes": ["In this method it is a semimetal, whose few free carriers depend on how the Fermi level is smeared. Their plasma energy comes out about 0.7 eV (0.9 along a, 0.7 along b and 0.5 along c), which is too rough to count as a value, and the plasmon gets none either.", "Up to 8 eV, the mean ε₂ of the transitions between bands has local peaks of 16 at 0.8 eV and 17 at 3.6 eV. It is already over 1 at 0.3 eV, the lowest energy that is looked at, so no onset is given.", "At 633 nm, depending on the polarisation, the reflectance runs from 30 to 40%, a contrast of 10 points.", "Between 0.5 and 5 eV, a small sphere of it in water absorbs with its most prominent peak at 1.66 eV, where its cross-section for each volume is 5.6 μm² per μm³ and ε is 4.8 + 13i for the polarisation that absorbs most. By 5 eV that cross-section has risen further, to 42. The sphere's plasmon needs ε₁ near −3.5 and a small ε₂.", "From 3.77 eV to 5.61 eV, ε₁ is negative for one polarisation and positive for another, and that is the widest of several such stretches. But to count as hyperbolic it has to be larger in size than ε₂ in both, and no such range is 0.05 eV wide. Within that stretch it comes nearest at 5.04 eV, where ε is −4.8 + 11i at 8° from a and 5.9 + 13i nearly perpendicular to the ab plane.", "The remaining notes are on the crystal's structure and ground state.", "Another structure of this formula, one from the Materials Project in space group P3m1, lies 52 meV per atom below the crystal.", "The ground state's bands, in r²SCAN+rVV10, touch or overlap only slightly, and that functional can close a real gap."]}, "run_times": {"this_property": ["r²SCAN+rVV10 single point with independent-particle optics (6 atoms, 450 k-points, 225-point k-mesh for the optics, 96 bands, k·p interpolation between the k-points): 2.1 min on 4 vCPUs (Intel Xeon)."]}}